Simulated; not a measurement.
{"formula": "HoH2", "space_group": "Fm-3m", "property": "vacancy", "of": {"defect": "Ho vacancy", "charge": 0}, "method": {"name": "r²SCAN supercell, relaxed in a fixed cell", "program": "our DFT code", "known_error": "In 25 pure metals the vacancy's energy was 0.3 eV from the measured one on average and up to 1.1 eV off; no alloy or metallic compound was checked, and of magnetic compounds only two oxides, whose O vacancies were 0.3 and 0.9 eV too high."}, "notes": ["It is in a supercell of 60 atoms that repeats every 9.6 Å.", "Its cell was run without spin, so no moment was looked for.", "The 4f electrons of Ho are held in the core, so their moments are left out, and their number can't change beside a vacancy.", "In the compound the chemical potential of Ho is at most its element's, and wherever it is lower, the vacancy costs less by as much.", "The remaining notes are on the crystal's structure and ground state.", "Ho is calculated as trivalent, with its 4f electrons held in the core, so their moment and levels are left out. Its PAW file is pslibrary's, regenerated with an added f projector that was set by agreement with VASP."], "values": {"formation_energy_with_its_atom_put_in_its_element_eV": 3.71, "the_same_with_no_atom_moved_eV": 4.02, "element_as": "hcp Ho (space group P6_3/mmc; taken without spin, though weak 5d moments would lower that metal by about 20 meV per atom in r²SCAN with 4f frozen)", "change_of_net_moment_without_4f_moments_muB": null}, "structure": {"cell": {"a": 5.139}, "sites": [["Ho", "4a", 0, 0, 0], ["H", "8c", 0.25, 0.25, 0.25]], "relaxed_in": "r²SCAN", "starting_structure": "a measured one from the Crystallography Open Database"}, "ground_state": {"method": "r²SCAN", "program": "our DFT code", "energy_above_hull_meV_per_atom": 0, "magnetic_order_without_4f_moments": "none"}, "notes_on_the_results": {"notes": ["Relaxing moves the nearest atoms: 8 H by 0.14 Å outwards.", "A learned potential (PET-OMat) gave DFT its first guess, and found no other low minimum by pushing the atoms around this vacancy."]}, "run_times": {"this_property": ["The learned potential PET-OMat, relaxations of a supercell with a vacancy (59 atoms, 1 defect position): 26 s on 16 vCPUs (AMD EPYC).", "Our DFT code, r²SCAN relaxation in a fixed cell, 2 runs (3×3×3 k-mesh): 6 s (59 atoms, 4 steps) and 16 s (60 atoms, 3 steps) on 16 vCPUs.", "Our DFT code, r²SCAN single point, 2 runs (3 atoms): 8 s (540 k-points) and 17 s (4,320 k-points) on 4 vCPUs (Intel Xeon).", "Our DFT code, r²SCAN single point, 2 runs (59 atoms): 11 s (3×3×3 k-mesh) and 32 s (6×6×6 k-mesh) on 16 vCPUs (Intel Xeon).", "Together these used 26 vCPU-minutes.", "Its runs, timed or not, include those on the perfect crystal, but not any shared ones behind its element's energy."]}}